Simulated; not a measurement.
{"series": "Responses to fields and strains: ZrO2 with 2n Al on cation sites, n Ge on cation sites and n anion vacancies, in a cell of 32 formula units, stress-free", "what_changes": "the number n", "about": "These values are gathered from the members' own records, and the series may have further members that aren't given here. A pair of members is compared in the methods that have both. The methods disagree on it if two put it in opposite orders, each by more than any stated margin, and it's otherwise too close to tell if one is within that margin. Signs are counted likewise. A percentage is null where the mean size is within the margin. Agreement between methods doesn't show that they're right.", "quantities": [{"quantity": "the polar phase's mean static permittivity", "methods_and_checks": ["DFT, for one domain at 0 K, from structures that the learned potential PET-MAD proposed. Each functional has its own relaxations. Against measurements, the static permittivity of stress-free cells in r²SCAN+rVV10 had errors of −31 to +145% (8 values) in HfO2 and its alloys and −11 to +27% (6 values) in ZrO2 and its alloys."], "members": [{"member": "n = 0 (Zr32O64)", "r²SCAN+rVV10": 25.0, "r²SCAN": 25.8, "PBEsol": 26.4, "LDA": 24.5, "HSE06": 24.8}, {"member": "n = 1 (Zr29Al2GeO63)", "note": "In every method the polar cell lies 25 to 31% of the way from the pure phase to the tetragonal phase, so its piezoelectric constants can be far from an undistorted one's.", "r²SCAN+rVV10": 31.0, "r²SCAN": 31.0, "PBEsol": 33.4, "LDA": 32.1, "HSE06": 29.6}, {"member": "n = 2 (Zr26Al4Ge2O62)", "note": "In r²SCAN+rVV10, r²SCAN, LDA and HSE06 the polar cell lies 26 to 31% of the way from the pure phase to the monoclinic phase or the tetragonal phase, so its piezoelectric constants can be far from an undistorted one's. In PBEsol the polar cell would deform if it were wholly free, so its permittivity is only that of a held cell.", "r²SCAN+rVV10": 25.7, "r²SCAN": 26.1, "LDA": 27.5, "HSE06": 24.6}]}, {"quantity": "the polar phase's e33, in C/m²", "methods_and_checks": ["DFT, for one domain at 0 K, from structures that the learned potential PET-MAD proposed. Each functional has its own relaxations. Signs are for an axis along the polarisation, as counted from the fluorite structure. This quantity wasn't checked against measurements in HfO2 or ZrO2."], "members": [{"member": "n = 0 (Zr32O64)", "r²SCAN+rVV10": -1.66, "r²SCAN": -1.48, "PBEsol": -1.56, "LDA": -1.78, "HSE06": -1.41}, {"member": "n = 1 (Zr29Al2GeO63)", "note": "In every method the polar cell lies 25 to 31% of the way from the pure phase to the tetragonal phase, so its piezoelectric constants can be far from an undistorted one's.", "r²SCAN+rVV10": -1.47, "r²SCAN": -1.22, "PBEsol": -1.61, "LDA": -1.65, "HSE06": -1.22}, {"member": "n = 2 (Zr26Al4Ge2O62)", "note": "In r²SCAN+rVV10, r²SCAN, LDA and HSE06 the polar cell lies 26 to 31% of the way from the pure phase to the monoclinic phase or the tetragonal phase, so its piezoelectric constants can be far from an undistorted one's. In PBEsol the polar cell would deform if it were wholly free.", "r²SCAN": -1.78, "LDA": -1.59, "HSE06": -1.55}]}, {"quantity": "the polar phase's d33 with its plane clamped, in pm/V", "methods_and_checks": ["DFT, for one domain at 0 K, from structures that the learned potential PET-MAD proposed. Each functional has its own relaxations. Signs are for an axis along the polarisation, as counted from the fluorite structure. This quantity wasn't checked against measurements in HfO2 or ZrO2."], "members": [{"member": "n = 0 (Zr32O64)", "r²SCAN+rVV10": -4.43, "r²SCAN": -3.9, "PBEsol": -4.29, "LDA": -4.76, "HSE06": -3.56}, {"member": "n = 1 (Zr29Al2GeO63)", "note": "In every method the polar cell lies 25 to 31% of the way from the pure phase to the tetragonal phase, so its piezoelectric constants can be far from an undistorted one's.", "r²SCAN+rVV10": -4.05, "r²SCAN": -3.08, "PBEsol": -5.99, "LDA": -5.33, "HSE06": -2.99}, {"member": "n = 2 (Zr26Al4Ge2O62)", "note": "In r²SCAN+rVV10, r²SCAN, LDA and HSE06 the polar cell lies 26 to 31% of the way from the pure phase to the monoclinic phase or the tetragonal phase, so its piezoelectric constants can be far from an undistorted one's. In PBEsol the polar cell would deform if it were wholly free. The polar phase's softest strain has a modulus of 12 GPa in r²SCAN+rVV10, 9 GPa in r²SCAN, 23 GPa in LDA and 17 GPa in HSE06, so the constants d that involve it are uncertain.", "r²SCAN": -11.3, "LDA": -7.8, "HSE06": -7.44}]}, {"quantity": "the tetragonal phase's mean static permittivity", "methods_and_checks": ["DFT, for one domain at 0 K, from structures that the learned potential PET-MAD proposed. Each functional has its own relaxations. Against measurements, the static permittivity of stress-free cells in r²SCAN+rVV10 had errors of −31 to +145% (8 values) in HfO2 and its alloys and −11 to +27% (6 values) in ZrO2 and its alloys."], "members": [{"member": "n = 0 (Zr32O64)", "r²SCAN+rVV10": 48.7, "r²SCAN": 56.8, "PBEsol": 51.5, "LDA": 40.2, "HSE06": 52.3}, {"member": "n = 1 (Zr29Al2GeO63)", "note": "In r²SCAN+rVV10, r²SCAN, PBEsol and HSE06 the tetragonal cell has distorted with the cell's own period, and only 59 to 63% of the Hf and Zr that could have eight bonds keep them. That can halve its permittivity. The other methods are in a less distorted form.", "r²SCAN+rVV10": 34.0, "r²SCAN": 34.4, "PBEsol": 40.1, "LDA": 34.6, "HSE06": 33.7}, {"member": "n = 2 (Zr26Al4Ge2O62)", "note": "In every method the tetragonal cell has distorted with the cell's own period, and only 46 to 56% of the Hf and Zr that could have eight bonds keep them. That can halve its permittivity.", "r²SCAN+rVV10": 25.0, "r²SCAN": 25.1, "PBEsol": 27.4, "LDA": 27.1, "HSE06": 24.2}], "agreement": {"margin": 0.4, "all methods": {"on_each_member's_sign": {"agree": 3, "disagree": 0}, "on_each_pair's_order": {"agree": 3, "disagree": 0}}, "r²SCAN against r²SCAN+rVV10": {"on_each_member's_sign": {"agree": 3, "disagree": 0}, "on_each_pair's_order": {"agree": 3, "disagree": 0}, "mean_difference": 2.87, "mean_absolute_difference_as_percent_of_the_mean_size": 8.0, "mean_absolute_difference_in_changes_between_members_as_percent_of_their_mean_size": 33.8}, "PBEsol against r²SCAN+rVV10": {"on_each_member's_sign": {"agree": 3, "disagree": 0}, "on_each_pair's_order": {"agree": 3, "disagree": 0}, "mean_difference": 3.77, "mean_absolute_difference_as_percent_of_the_mean_size": 10.5, "mean_absolute_difference_in_changes_between_members_as_percent_of_their_mean_size": 15.6}, "LDA against r²SCAN+rVV10": {"on_each_member's_sign": {"agree": 3, "disagree": 0}, "on_each_pair's_order": {"agree": 3, "disagree": 0}, "mean_difference": -1.93, "mean_absolute_difference_as_percent_of_the_mean_size": 10.4, "mean_absolute_difference_in_changes_between_members_as_percent_of_their_mean_size": 44.7}, "HSE06 against r²SCAN+rVV10": {"on_each_member's_sign": {"agree": 3, "disagree": 0}, "on_each_pair's_order": {"agree": 3, "disagree": 0}, "mean_difference": 0.833, "mean_absolute_difference_as_percent_of_the_mean_size": 4.4, "mean_absolute_difference_in_changes_between_members_as_percent_of_their_mean_size": 18.6}}}, {"quantity": "the monoclinic phase's mean static permittivity", "methods_and_checks": ["DFT, for one domain at 0 K, from structures that the learned potential PET-MAD proposed. Each functional has its own relaxations. Against measurements, the static permittivity of stress-free cells in r²SCAN+rVV10 had errors of −31 to +145% (8 values) in HfO2 and its alloys and −11 to +27% (6 values) in ZrO2 and its alloys."], "members": [{"member": "n = 0 (Zr32O64)", "r²SCAN+rVV10": 19.8, "r²SCAN": 20.1, "PBEsol": 20.6, "LDA": 19.5, "HSE06": 19.2}, {"member": "n = 1 (Zr29Al2GeO63)", "r²SCAN+rVV10": 19.4, "r²SCAN": 19.9, "PBEsol": 20.2, "LDA": 19.0, "HSE06": 19.2}, {"member": "n = 2 (Zr26Al4Ge2O62)", "r²SCAN+rVV10": 19.6, "r²SCAN": 19.7, "PBEsol": 20.5, "LDA": 19.2, "HSE06": 19.3}], "agreement": {"margin": 0.2, "all methods": {"on_each_member's_sign": {"agree": 3, "disagree": 0}, "on_each_pair's_order": {"agree": 0, "disagree": 0, "too_close_to_tell": 3}}, "r²SCAN against r²SCAN+rVV10": {"on_each_member's_sign": {"agree": 3, "disagree": 0}, "on_each_pair's_order": {"agree": 0, "disagree": 0, "too_close_to_tell": 3}, "mean_difference": 0.3, "mean_absolute_difference_as_percent_of_the_mean_size": 1.5, "mean_absolute_difference_in_changes_between_members_as_percent_of_their_mean_size": 100.0}, "PBEsol against r²SCAN+rVV10": {"on_each_member's_sign": {"agree": 3, "disagree": 0}, "on_each_pair's_order": {"agree": 1, "disagree": 0, "too_close_to_tell": 2}, "mean_difference": 0.833, "mean_absolute_difference_as_percent_of_the_mean_size": 4.3, "mean_absolute_difference_in_changes_between_members_as_percent_of_their_mean_size": 25.0}, "LDA against r²SCAN+rVV10": {"on_each_member's_sign": {"agree": 3, "disagree": 0}, "on_each_pair's_order": {"agree": 1, "disagree": 0, "too_close_to_tell": 2}, "mean_difference": -0.367, "mean_absolute_difference_as_percent_of_the_mean_size": 1.9, "mean_absolute_difference_in_changes_between_members_as_percent_of_their_mean_size": 25.0}, "HSE06 against r²SCAN+rVV10": {"on_each_member's_sign": {"agree": 3, "disagree": 0}, "on_each_pair's_order": {"agree": 0, "disagree": 0, "too_close_to_tell": 3}, "mean_difference": -0.367, "mean_absolute_difference_as_percent_of_the_mean_size": 1.9, "mean_absolute_difference_in_changes_between_members_as_percent_of_their_mean_size": 100.0}}}]}